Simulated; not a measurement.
{"formula": "TlMgInBr6", "space_group": "P312", "property": "band gap", "method": {"name": "HSE06, without phonons or spin–orbit coupling, but for the values that name the coupling", "program": "dft", "known_error": "In our tests on 31 oxides and halides of Zn, Cd, Ga, In, Ge, Sn or Sb, HSE06's gap was nearly always narrower than the measured one, by 0.55 eV on average."}, "notes": ["HSE06's band edges were sought on its k-mesh, at points where the ground state's bands lie at or near their edges, and where its own levels pointed to a narrower gap. So a place that symmetry doesn't fix is usually taken from those bands, and is only rough.", "The change that spin–orbit coupling makes to the gap is from HSE06 made self-consistent with it.", "In our tests on five halides of Tl or Pb, HSE06's gap with the coupling was 0.4 to 1.0 eV narrower than the measured one.", "Coordinates of k are in the reciprocal axes of the conventional cell."], "values": {"band_gap_eV": 3.22, "gap_type": "indirect", "valence_top_at": "near k = (0.67, −0.33, 0.17)", "conduction_bottom_at": "near k = (0.67, −0.33, 0.33)", "least_direct_gap_eV": 3.28, "least_direct_gap_at": "near k = (0.67, −0.33, 0.22)", "band_gap_with_spin_orbit_eV": 3.09, "least_direct_gap_with_spin_orbit_eV": 3.15}, "structure": {"cell": {"a": 6.919, "c": 7.099}, "sites": [["Tl", "1a", 0, 0, 0], ["Mg", "1d", "1/3", "2/3", 0.5], ["In", "1f", "2/3", "1/3", 0.5], ["Br", "6l", 0.0018, 0.3717, 0.7182]], "relaxed_in": "r²SCAN+rVV10", "starting_structure": "a calculated one from the Alexandria database"}, "ground_state": {"method": "r²SCAN+rVV10", "program": "dft", "energy_above_hull_meV_per_atom": 30, "band_gap_eV": 2.72, "band_gap_with_spin_orbit_eV": 2.6, "magnetic_order": "none"}, "notes_on_the_results": {"notes": ["At their nearest, the two edges' k-points lie 0.14 Å⁻¹ apart."]}, "run_times": {"this_property": ["HSE06 single point with band energies, 2 runs (9 atoms, bands at 3 k-points): 27 s (3×3×3 k-mesh) and 61 s (4×4×4 k-mesh) on 16 vCPUs (Intel Xeon).", "HSE06+SOC single point with band energies (9 atoms, 3×3×3 k-mesh, bands at 3 k-points): 4.8 min on 16 vCPUs (Intel Xeon).", "Together these used 1.7 vCPU-hours."]}}